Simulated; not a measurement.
{"formula": "GdRu2", "space_group": "P6_3/mmc", "property": "relaxed structure and ground state", "method": {"name": "r²SCAN+D4", "program": "dft", "in_general": "The crystal is relaxed with density functional theory in a plane-wave PAW code, using r²SCAN+D4, with spin. That is r²SCAN, a meta-GGA functional, with the D4 correction for dispersion forces. DFT starts from a learned potential's guess (PET-MAD or PET-OMat) where that lies near the starting structure, and from the starting structure too where the guess goes far. A few collinear magnetic orders are tried wherever a moment survives, and the relaxation keeps the starting symmetry unless such an order lowers it. All this is at 0 K, for perfectly ordered crystals, without zero-point energy, spin–orbit coupling or a Hubbard U. D4 adds an attraction between pairs of atoms, whose strength goes by their elements, their numbers of neighbours and their estimated charges, and a term for triples. For many elements the pairs' strength can change abruptly with the number of neighbours, which put steps of up to 40 meV per atom in the energies of their measured crystals as we scaled the cells. Such steps turned up with Be, Na, Mg, K, Ca, Cr, Mn, Fe, Co, Ni, Rb, Sr, Tc, Ru, Pd, In, Sn, Cs, Ba, Eu, Re, Os, Tl and Pb, though seldom with some of them. Smaller ones, of up to about 7 meV per atom, also turned up with some of the other elements, most often Mo and W."}, "notes": ["The dispersion term of r²SCAN+D4 can change abruptly with an atom's number of neighbours. As we scaled measured crystals' cells, this put steps of up to 19 meV per atom in the energies of some with Ru. We didn't check this crystal or its elements' references for such a step. One could make its cell and energy wrong."], "values": {"volume_Å3_per_atom": 17.77, "density_g_per_cm3": 11.19, "formation_energy_eV_per_atom": -0.252, "band_gap_eV": 0.0, "magnetic_order": "ferrimagnetic", "net_spin_moment_μB_per_formula_unit": 6.28, "largest_atomic_spin_moment_μB": 7.17}, "structure": {"cell": {"a": 5.258, "c": 8.907}, "sites": [["Gd", "4f", "1/3", "2/3", 0.0665], ["Ru", "2a", 0, 0, 0], ["Ru", "6h", 0.8299, 0.6598, 0.25]], "relaxed_in": "r²SCAN+D4", "starting_structure": "a calculated one from the Open Quantum Materials Database", "before_relaxation": {"space_group": "P6_3/mmc", "cell": {"a": 5.271, "c": 8.945}, "sites": [["Gd", "4f", "1/3", "2/3", 0.0667], ["Ru", "2a", 0, 0, 0], ["Ru", "6h", 0.8298, 0.6596, 0.25]]}}, "notes_on_the_results": {"notes": ["Relaxed GdRu₂: space group P6_3/mmc, 12 atoms in the primitive cell, 17.77 Å³ per atom, 11.19 g/cm³", "Neighbours: Gd has 12 Ru (3 at 3.09, 6 at 3.10 and 3 at 3.19 Å) and 4 Gd (3 at 3.26 and 1 at 3.27 Å). Ru1 has 6 Ru at 2.71 Å and 6 Gd at 3.09 Å [icosahedron]. Ru2 has 6 Ru (2 at 2.58, 2 at 2.68 and 2 at 2.71 Å) and 6 Gd (4 at 3.10 and 2 at 3.19 Å) [icosahedron].", "Formation energy: −0.252 eV per atom, from ferromagnetic hcp Gd (space group P6_3/mmc) and hcp Ru (space group P6_3/mmc).", "Magnetism: ferrimagnetic, with a net moment of 6.28 μB per formula unit (μ₀M = 1.373 T). Spins are parallel out to 2.68 Å, and opposed in all of the Gd–Ru2 pairs at 3.10 Å and in all at 3.19 Å. That leaves out the Ru atoms with smaller moments. The moments within atomic spheres, whose radii are about 0.4 of each atom's shortest bond and so grow with it, are Gd 7.17, Ru1 −0.35, Ru2 −0.63 μB.", "This is the lowest state found from 44 collinear starts. On the structure relaxed from parallel spins, rougher runs with fewer k-points give the states these energies in meV per magnetic atom, by the share of pairs that are opposed: this order (none of Ru1–Ru1 at 4.45 Å, none of Ru2–Ru2 at 4.72 Å, none of Gd–Gd at 3.26 Å and all of Gd–Ru1 at 3.09 Å), 0; all of Ru2–Ru2 at 4.72 Å and 3/4 of Gd–Gd at 3.26 Å (0.6 μB on only 3/4 of the Ru), +7.4; half of Gd–Gd at 3.26 Å and all of Gd–Ru1 at 3.09 Å (0.2 to 0.6 μB on only half of the Ru), +11.3. Some spins of a parallel start turned over by themselves, so there is no relaxed parallel state to compare with. The list leaves out further states, from +18.2 up. The atoms that count as magnetic here are all of the Gd and 3/4 of the Ru.", "Band gap (r²SCAN+D4): none, so it is a metal. The density of states at the Fermi level, averaged over about 0.1 eV, is 0.97 per eV per atom. Its spin polarisation is 6%, in favour of the majority spin."]}, "run_times": {"this_calculation": ["r²SCAN+D4 single point, 11 runs (12 atoms, spin-polarised): from 30 s (75 k-points) to 2.7 min (196 k-points, light settings) on 4 vCPUs, summing to 20 min.", "r²SCAN+D4 single point, 10 runs (12 atoms, 196 k-points, spin-polarised, light settings): 21 s to 2.0 min each on 16 vCPUs, summing to 8.8 min.", "r²SCAN+D4 relaxation, 2 runs (12 atoms, 245 k-points, spin-polarised): 15 s (5 steps) and 31 s (6 steps) on 16 vCPUs.", "r²SCAN+D4 single point, 16 runs (12 atoms, 196 k-points, spin-polarised, light settings): 17 s to 3.1 min each on 4 vCPUs, summing to 14 min.", "r²SCAN+D4 single point, 10 runs (12 atoms, spin-polarised): from 16 s (600 k-points) to 95 s (196 k-points, light settings) on 16 vCPUs, summing to 5.9 min.", "r²SCAN+D4 single point with band energies (12 atoms, 600 k-points, bands at 125 k-points, spin-polarised): 73 s on 16 vCPUs (Intel Xeon).", "Together these used 6.7 vCPU-hours."]}}